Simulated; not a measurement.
{"formula": "Nb4VRu5", "space_group": "P4/mmm", "property": "optical response and colour of a metal", "method": {"name": "r²SCAN", "program": "dft", "known_error": "In our tests on 21 metals, its reflectance near 633 nm missed the measured one by 4 percentage points in the median, but by 19 to 28 in copper, TiN and AuAl₂, and in an earlier test by 38 in VN."}, "notes": ["The spectrum is that of independent particles, without local fields or spin–orbit coupling. The free electrons' damping isn't calculated, but taken as 0.1 eV. The transitions between bands are smeared by 0.1 eV, and their lifetimes, which would smooth peaks and dips, are left out.", "A reflectance is a flat surface's at normal incidence, and the colour is that of its mirror reflection in daylight. They and ε are means over polarisations. The film is free-standing and has that mean ε, and the sunlight is AM1.5G. The sphere is far smaller than the wavelength, and a value for a range is a mean over photon energy.", "The lowest plasmon is taken as the first energy at which ε₁ rises through zero with an ε₂ under 2, or under 5 if that zero is sharp. The strongest peak of energy loss can lie far higher. Over 8 eV ε₁ often grazes zero, so the plasmon can be many eV wide, and another zero could have counted. Its energy hasn't been tested against measurement."], "structure": {"cell": {"a": 3.01, "c": 16.919}, "sites": [["Nb", "2g", 0, 0, 0.1941], ["Nb", "2g", 0, 0, 0.3985], ["V", "1a", 0, 0, 0], ["Ru", "1d", 0.5, 0.5, 0.5], ["Ru", "2h", 0.5, 0.5, 0.0843], ["Ru", "2h", 0.5, 0.5, 0.3034]], "relaxed_in": "r²SCAN", "starting_structure": "a calculated one from the Alexandria database"}, "values": {"unscreened_plasma_energy_of_free_electrons_eV": 4.94, "least_unscreened_plasma_energy_over_polarisations_eV": 3.53, "polarisation_of_plasmon_and_onset": "across c", "lowest_plasmon_eV": 10.52, "interband_onset_eV": null, "reflectance_percent": {"450 nm": 62, "550 nm": 59, "633 nm": 59, "650 nm": 59}, "permittivity_at_633_nm": {"ε1": 6.8, "ε2": 33}, "interband_ε2": {"0.5 eV": 103, "0.75 eV": 44, "1 eV": 34, "1.25 eV": 31, "1.5 eV": 30, "2 eV": 32, "3 eV": 31, "5 eV": 16}, "colour_CIELAB": {"L*": 81, "a*": 0, "b*": -2, "C*": 2}, "sunlight_absorbed_by_an_opaque_piece_percent": 36, "daylight_through_a_10_nm_film_percent": 12, "width_of_hyperbolic_range_eV": 0.0, "absorption_of_a_small_sphere_in_water_um2_per_um3": {"400 to 700 nm": 7.5, "700 to 1350 nm": 4.2}, "mean_interband_ε2_from_800_to_2500_nm": 42}, "ground_state": {"method": "r²SCAN", "program": "dft", "energy_above_hull_meV_per_atom": 67, "magnetic_order": "none"}, "notes_on_the_results": {"notes": ["The free electrons' plasma energy is 4.94 eV (5.5 across c and 3.5 along c). The plasmon is given for light polarised across c, where the crystal conducts best. That polarisation's ε₁ first rises through zero at 1.37 eV, but with an ε₂ of 31 that is too damped to count as a plasmon. The lowest zero that is sharp, or has little loss, is the plasmon at 10.52 eV.", "For light polarised across c, the ε₂ of the transitions between bands is already over 1 at 0.3 eV, the lowest energy that is looked at, so no onset is given. A clear window, in which it stays under 1 just above the plasmon, is looked for only where the plasmon lies under 5 eV.", "At 633 nm, depending on the polarisation, it reflects 61% across c and 53% along c, a contrast of 8 points.", "The absorption of a small sphere of it in water has no strong, clear peak between 0.5 and 5 eV, but rises to 31 μm² per μm³ by 5 eV. The sphere's plasmon needs ε₁ near −3.5 and a small ε₂.", "From 2.63 eV to 3.00 eV, ε₁ is negative for one polarisation and positive for another. But to count as hyperbolic it has to be larger in size than ε₂ in both, and no such range is 0.05 eV wide. Within that stretch it comes nearest at 2.81 eV, where ε is −3.9 + 33i across c and 4.0 + 33i along c."]}, "run_times": {"this_property": ["r²SCAN single point with independent-particle optics (10 atoms, 392 k-points, 173 bands, k·p interpolation between the k-points): 2.5 min on 4 vCPUs (AMD EPYC)."]}}